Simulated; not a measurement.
{"formula": "C6H16Cl4CoN2", "space_group": "C2/c", "property": "band gap", "method": {"name": "HSE06, without phonons or spin–orbit coupling", "program": "dft", "known_error": "In our tests on 44 magnetic insulators of 3d metals, HSE06 missed the measured gap, mostly an edge of absorption, by 0.7 eV on average, and was usually too wide."}, "notes": ["The least direct gap is taken within one spin.", "Excitations within a partly filled d shell can absorb light far below this gap.", "Coordinates of k are in the reciprocal axes of the conventional cell.", "The remaining notes are on the crystal's structure and ground state.", "r²SCAN+rVV10 can choose the wrong magnetic order, or give one to a crystal that really has none."], "caution": "The crystal's structure or ground state is in some doubt; see the notes after the results.", "structure": {"cell": {"a": 7.554, "b": 11.671, "c": 13.8, "beta": 95.82}, "sites": [["N", "8f", 0.0761, 0.0127, 0.4105], ["H", "8f", 0.0278, 0.0106, 0.6412], ["H", "8f", 0.0486, 0.2905, 0.0706], ["H", "8f", 0.0768, 0.2259, 0.3442], ["H", "8f", 0.1517, 0.1886, 0.1535], ["H", "8f", 0.1443, 0.1416, 0.5118], ["H", "8f", 0.1488, 0.1595, 0.9282], ["H", "8f", 0.1847, 0.0335, 0.3741], ["H", "8f", 0.2464, 0.0654, 0.0206], ["Co", "4e", 0, 0.5289, 0.25], ["C", "8f", 0.0285, 0.2106, 0.1088], ["C", "8f", 0.0253, 0.1172, 0.4644], ["C", "8f", 0.1242, 0.0871, 0.9749], ["Cl", "8f", 0.0509, 0.3673, 0.6182], ["Cl", "8f", 0.2467, 0.418, 0.2769]], "relaxed_in": "r²SCAN+rVV10", "starting_structure": "a measured one from the Crystallography Open Database"}, "values": {"band_gap_eV": 4.81, "gap_type": "indirect, but nearly direct", "valence_top_at": "zone-boundary point k = (0, 1, 0)", "conduction_bottom_at": "zone-boundary point k = (0.5, 0.5, −0.5)", "least_direct_gap_eV": 4.82, "least_direct_gap_at": "zone-boundary point k = (0.5, 0.5, 0)"}, "ground_state": {"method": "r²SCAN+rVV10", "program": "dft", "energy_above_hull_meV_per_atom": 73, "band_gap_eV": 2.22, "magnetic_order": "ferromagnetic", "kind_of_order_is_decided_in_this_method": false}, "notes_on_the_results": {"notes": ["Both edges belong to the minority spin.", "The remaining notes are on the crystal's structure and ground state.", "The magnetic order is undecided, since the lowest states are too close to rank with confidence."]}, "run_times": {"this_property": ["HSE06 single point with band energies (58 atoms, 12 k-points, bands at 4 k-points, spin-polarised): 66 s on 16 vCPUs (AMD EPYC)."]}}